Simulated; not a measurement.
{"reaction": "[B(OH)₄]⁻ + C₆H₆O₂ ⇌ [B(C₆H₄O₂)(OH)₂]⁻ + 2 H₂O", "what": "Exchange of hydroxide, oxide or water for C₆H₆O₂, to give B(III) with 1 × catecholate, at a net charge of −1", "ligand": {"name": "catecholate", "as_a_neutral_molecule": "C₆H₆O₂", "SMILES_without_its_movable_protons,_and_with_its_donors_numbered": "[O-:1]c1ccccc1[O-:2]"}, "about": "An equilibrium in water at 25 °C and infinite dilution, of the sort that decides what wet etches, cleans and polishes dissolve and keep in solution. A complex here has one central atom, and is given in its lowest form found, with whatever number of bound waters that has. Ions and ligands are crossed to fill series, so many of these species would really precipitate, polymerise or react further, or form too slowly to be seen, and none of that is considered.", "series": ["Exchange of hydroxide, oxide or water for C₆H₆O₂, to give M(III) with 1 × catecholate, at a net charge of −1", "Exchange of hydroxide, oxide or water for L, with a charge of 0, to give B(III) with 1 × L, at a net charge of −1", "Exchange of hydroxide, oxide or water for C₆H₆O₂, to give B(III) with n × catecholate, at a net charge of −1", "Exchange of hydroxide, oxide or water for C₆H₆O₂, to give B(III) with 1 × catecholate, at a net charge of q"], "method": {"solvent": "There are two models of the water, both inside a continuum. The fuller one gives each solute 12 explicit outer waters, beyond any that are bound to its centre. The other has no outer waters. The continuum has no hydrogen bonds, and hydrates small or highly charged ions too weakly, so without outer waters a reaction that neutralises charge is often too favourable by many powers of ten.", "structures": "The learned potential OrbMol-v2, with a cheap continuum and corrections from DFT, searched the number of bound waters, the donors, the protons' places, the shape and the conformation. The lowest forms were then relaxed in B3LYP-D4 by PySCF, in C-PCM water with SMD's radii, with def2-SVP on H to F, def2-TZVP on heavier atoms (less the main groups' f functions), and diffuse functions on N, chalcogens and halogens. They were ranked by their free energy in ωB97M-V, the main method, less 8 kJ/mol for each bound water, which is our estimate of its gain from outer waters. The lowest was given outer waters, as were any close second and any likely form with one or two more bound waters, which may last only among outer ones. The lowest of those was then taken, by that method and the potential's vibrations, or by DFT's own where those were in doubt. It's used in every method. The model with no outer waters uses the form from which that cluster was begun, which needn't be its own lowest. Except under its clusters, a species is described below as it is with no outer waters.", "outer_waters": "The learned potential searched about 250 arrangements of the outer waters on that form, and B3LYP-D4 relaxed the whole of the likeliest cluster in which the solute keeps its protons and ligands. Its vibrations are from one-sided differences of DFT's forces, less the potential's estimate of their anharmonic error. A solute X has the chemical potential of X(H₂O)₁₂, less that of (H₂O)₁₂ at a twelfth of the liquid's concentration. One minimum so stands for the liquid's many arrangements. Bound waters may come off as it relaxes, which leaves more than 12 outer ones, and those further ones are subtracted at water's own chemical potential. The solute's conformation isn't searched again among the waters, so it may keep an inner hydrogen bond that they would really open. A free ligand, or an ion with only water's ligands, usually has the mean of two or three independent searches. Any CCSD(T) value with outer waters is ωB97M-V's, plus what CCSD(T) changes in the reaction without them, in which each proton is for this counted as H₃O⁺ less H₂O. There is none if a species has another form among the waters.", "free_energies": "All methods share the terms for nuclear motion: a rigid rotor with B3LYP-D4's unscaled harmonic vibrations, from differences of its forces, with Grimme's free-rotor entropy for modes under about 100 cm⁻¹. Small imaginary wavenumbers, which waters' nearly free turns often give, count as real. The terms include the spin's multiplicity and the symmetry number, which for a complex and its clusters is that of its donors on the nearest ideal polyhedron, halved if it's chiral and its ligand isn't. A linear complex has the whole molecule's, if that is larger. Other forms, conformers and orbital degeneracy aren't counted. Solutes are at 1 mol/L, and water is the pure liquid.", "energies": "Final energies are single points by PySCF, in the def2-TZVPD basis with density fitting, in SMD's continuum of water at 25 °C, with SMD18's radii for Br and I and at least 2 Å for each metal. Elements past Kr have def2's scalar-relativistic core potentials, and there is no other relativity, no spin–orbit coupling and no counterpoise correction. The second continuum is C-PCM, with 1.2 times the van der Waals radii (1.32 Å for H, and at least 2.4 Å for metals) and no surface tensions. The values in a vacuum are on the same structures. There most ions with two or more negative charges don't bind their last electrons, which only the basis holds in. CCSD(T) is a composite estimate of its basis limit in a vacuum, with ωB97M-V's solvation energy added: Hartree–Fock in quadruple zeta, MP2's correlation extrapolated from triple and quadruple zeta (both by PySCF), and Psi4's DLPNO-CCSD(T) less its local MP2 in triple zeta, with its normal cut-offs, but for a tight one on pairs and looser ones on triples. The bases are jun-cc-pV(n+d)Z for H, B to F and Al to Cl, cc-pwCVnZ for the d block, and aug-cc-pwCVnZ less its highest diffuse shell for the heavier p block, with core potentials from Cu on. The d block's outer cores and the heavier p block's d shells are correlated, and other cores are frozen. On 14 small reactions of ours, the local approximation was 0.014 eV (0.6% of their mean size) from canonical CCSD(T) on average, and at most 0.04 eV (3%), and bound every complex a little too weakly.", "water": "With outer waters, a water molecule's chemical potential is the step from (H₂O)₁₂ to (H₂O)₁₃, by the means of about 16 searches of each. Without them, it's that of one molecule in the continuum, at 55.34 mol/L.", "properties": "Charges, spins and Wiberg's bond orders are of ωB97M-V's orbitals in SMD, in intrinsic atomic orbitals that are built on the free atoms' Hartree–Fock orbitals. The frontier levels are that calculation's too, where the lowest empty one is often a diffuse state, and the dipole is about the centre of mass.", "tests": "Of 464 species that were searched again with twice the starts, 13 came out over 14 kJ/mol lower with outer waters, which is 2.5 powers of ten in a constant, and 13 as much higher. The largest fall was 25 kJ/mol. Of 925 searches of outer waters on ions that had several, 1 ended over 25 kJ/mol above their middle one, or the lower of two. Such a stray is left out, but wouldn't be noticed in a complex with a ligand, which nearly always has only one. In 189 reactions with no outer waters, ωB97M-V/def2-QZVPPD was 2.9 kJ/mol from the main method on average (4.2% of their free energies' mean size). In 189 reactions with no outer waters, ωB97M-V by Psi4 was 0.9 kJ/mol from the main method on average (1.3% of their free energies' mean size).", "runs": "The runs below include those on rival forms, whose warnings needn't apply to the forms that are used."}, "results": [{"model": "with 12 outer waters", "equation": "[B(OH)₄]⁻ + C₆H₆O₂ ⇌ [B(C₆H₄O₂)(OH)₂]⁻ + 2 H₂O", "known_error": "We found too few measured constants of this sort to check it. As a rough guide, this is the check of our binding constants. Against 553 binding constants that were measured, or follow from measured constants, ωB97M-V's values with 12 outer waters were 2.5 powers of ten off on average (50% of their mean size), with a mean error of +1.8.", "scatter": "Independent searches of one solute's outer waters scatter by about 6 kJ/mol, which here is a standard deviation of about 1.3 in the value.", "log₁₀ K of exchange": {"ωB97M-V": 4.4, "PBE0-D3(BJ)": 5.9, "r²SCAN-D4": 4.6, "CCSD(T)": 5.2}, "agreement": "The 4 methods agree in sign, and span 1.5, or 34% of ωB97M-V's value. They share the structures and the model of the water, whose errors aren't in that spread."}, {"model": "with no outer waters", "equation": "[B(OH)₄]⁻ + C₆H₆O₂ ⇌ [B(C₆H₄O₂)(OH)₂]⁻ + 2 H₂O", "known_error": "We found too few measured constants of this sort to check it. As a rough guide, this is the check of our binding constants. Against 553 binding constants that were measured, or follow from measured constants, ωB97M-V's values with no outer waters were 9.3 powers of ten off on average (185% of their mean size), with a mean error of +9.3.", "log₁₀ K of exchange": {"ωB97M-V": 6.9, "PBE0-D3(BJ)": 7.3, "r²SCAN-D4": 7.1, "LC-ωPBE-D3(BJ)": 7.5, "CCSD(T)": 7.8}, "agreement": "The 5 methods agree in sign, and span 0.9, or 13% of ωB97M-V's value. They share the structures and the model of the water, whose errors aren't in that spread.", "in_another_continuum": {"ωB97M-V in C-PCM": 8.6}}], "free_energy's_parts_kJ_per_mol": {"ωB97M-V energy in a vacuum": -55.2, "ωB97M-V SMD solvation": 32.1, "B3LYP-D4 nuclear motion, with spin and symmetry": -16.4, "total with no outer waters": -39.6, "ωB97M-V change to the model with outer waters": 14.7, "total with 12 outer waters": -24.9}, "species": [{"species": "[B(OH)₄]⁻", "spin": "singlet", "coordination_number": 4, "shape": "tetrahedral", "bonds_to_the_centre": [{"donor": "OH", "B3LYP-D4_lengths_Å": [1.48, 1.48, 1.48, 1.48], "ωB97M-V_bond_orders": [0.77, 0.77, 0.77, 0.77]}], "ωB97M-V_charges_e": {"B": 0.91, "OH, on average": -0.48}, "most_positive_proton": {"on": "O", "ωB97M-V_charge_e": 0.384, "B3LYP-D4_bond_length_Å": 0.967}, "ωB97M-V_levels_eV": {"highest filled": -10.084, "lowest empty": 0.796}, "ωB97M-V_dipole_D": 0.01, "ωB97M-V_SMD_solvation_energy_kJ_per_mol": -315.7, "CCSD_T1_diagnostic": 0.0123, "B3LYP-D4_zero_point_energy_kJ_per_mol": 156.0, "B3LYP-D4_symmetric_stretch_of_the_bonds_to_the_centre_cm⁻¹": 734, "symmetry_number": 12, "searched": {"relaxations by the learned potential": 264, "constitutions ranked by DFT": 6, "forms that DFT began to relax": 6}, "other_forms": [{"form": "[BO(OH)₂]⁻", "spin": "singlet", "shape": "trigonal planar", "donors": {"O": 1, "OH": 2}, "free_energy_above_it_with_no_outer_waters_kJ_per_mol": {"ωB97M-V": 9.2, "PBE0-D3(BJ)": 8.3, "r²SCAN-D4": 9.7, "LC-ωPBE-D3(BJ)": 10.6}}], "its_clusters_with_outer_waters": [{"hydrogen_bonds_given_to_the_outer_waters": 3, "hydrogen_bonds_taken_from_them": 6, "ωB97M-V_charge_on_them_e": -0.33, "B3LYP-D4_bonds_to_the_centre_Å": {"OH": [1.469, 1.471, 1.481, 1.496]}, "ωB97M-V_chemical_potential_less_that_with_no_outer_waters_kJ_per_mol": -11.4}, {"hydrogen_bonds_given_to_the_outer_waters": 3, "hydrogen_bonds_taken_from_them": 7, "ωB97M-V_charge_on_them_e": -0.38, "B3LYP-D4_bonds_to_the_centre_Å": {"OH": [1.473, 1.48, 1.481, 1.485]}, "ωB97M-V_chemical_potential_less_that_with_no_outer_waters_kJ_per_mol": -9.9}, {"hydrogen_bonds_given_to_the_outer_waters": 4, "hydrogen_bonds_taken_from_them": 7, "ωB97M-V_charge_on_them_e": -0.36, "B3LYP-D4_bonds_to_the_centre_Å": {"OH": [1.469, 1.482, 1.483, 1.484]}, "ωB97M-V_chemical_potential_less_that_with_no_outer_waters_kJ_per_mol": -12.1}]}, {"species": "C₆H₆O₂", "spin": "singlet", "the_ligands'_movable_protons_are_on": {"phenolic O": 2}, "most_positive_proton": {"on": "O", "ωB97M-V_charge_e": 0.426, "B3LYP-D4_bond_length_Å": 0.97}, "ωB97M-V_most_negative_donor's_charge_e": -0.57, "ωB97M-V_levels_eV": {"highest filled": -8.312, "lowest empty": 1.026}, "ωB97M-V_dipole_D": 3.54, "ωB97M-V_SMD_solvation_energy_kJ_per_mol": -33.1, "CCSD_T1_diagnostic": 0.0114, "B3LYP-D4_zero_point_energy_kJ_per_mol": 284.4, "symmetry_number": 1, "searched": {"relaxations by the learned potential": 132, "constitutions ranked by DFT": 1, "forms that DFT began to relax": 2}, "its_clusters_with_outer_waters": [{"hydrogen_bonds_given_to_the_outer_waters": 2, "hydrogen_bonds_taken_from_them": 3, "ωB97M-V_charge_on_them_e": 0.05, "ωB97M-V_chemical_potential_less_that_with_no_outer_waters_kJ_per_mol": 5.6}, {"hydrogen_bonds_given_to_the_outer_waters": 2, "hydrogen_bonds_taken_from_them": 3, "ωB97M-V_charge_on_them_e": 0.03, "ωB97M-V_chemical_potential_less_that_with_no_outer_waters_kJ_per_mol": 10.7}, {"hydrogen_bonds_given_to_the_outer_waters": 2, "hydrogen_bonds_taken_from_them": 3, "ωB97M-V_charge_on_them_e": 0.04, "ωB97M-V_chemical_potential_less_that_with_no_outer_waters_kJ_per_mol": 4.7}]}, {"species": "[B(C₆H₄O₂)(OH)₂]⁻", "spin": "singlet", "coordination_number": 4, "shape": "tetrahedral", "bonds_to_the_centre": [{"donor": "phenolic O of C₆H₄O₂", "B3LYP-D4_lengths_Å": [1.516, 1.531], "ωB97M-V_bond_orders": [0.68, 0.66]}, {"donor": "OH", "B3LYP-D4_lengths_Å": [1.447, 1.448], "ωB97M-V_bond_orders": [0.83, 0.83]}], "ωB97M-V_charges_e": {"B": 0.91, "C₆H₄O₂": -1.05, "OH, on average": -0.43}, "most_positive_proton": {"on": "O", "ωB97M-V_charge_e": 0.393, "B3LYP-D4_bond_length_Å": 0.967}, "ωB97M-V_levels_eV": {"highest filled": -7.677, "lowest empty": 0.844}, "ωB97M-V_dipole_D": 6.73, "ωB97M-V_SMD_solvation_energy_kJ_per_mol": -255.1, "CCSD_T1_diagnostic": 0.013, "B3LYP-D4_zero_point_energy_kJ_per_mol": 315.1, "symmetry_number": 2, "searched": {"relaxations by the learned potential": 176, "constitutions ranked by DFT": 9, "forms that DFT began to relax": 9}, "other_forms": [{"form": "[B(C₆H₅O₂)(OH)₃]⁻", "spin": "singlet", "shape": "tetrahedral", "donors": {"phenolic O of C₆H₅O₂": 1, "OH": 3}, "the_ligands'_movable_protons_are_on": {"phenolic O": 1}, "free_energy_above_it_with_no_outer_waters_kJ_per_mol": {"ωB97M-V": 29.9, "PBE0-D3(BJ)": 30.9, "r²SCAN-D4": 27.7, "LC-ωPBE-D3(BJ)": 34.4}}], "B3LYP-D4_harmonic_wavenumbers_cm⁻¹": "52 162 200 266 285 300 343 370 440 506 538 560 582 606 625 737 750 758 792 844 865 884 916 936 970 983 1027 1093 1105 1139 1146 1238 1280 1291 1407 1485 1523 1645 1651 3171 3182 3190 3196 3821 3826", "B3LYP-D4_atoms_Å": "B 0.000 0.000 0.000; O -0.943 1.205 0.058; C -2.176 0.755 0.378; C -3.340 1.492 0.562; C -4.521 0.794 0.888; C -4.520 -0.597 1.021; C -3.337 -1.342 0.833; C -2.176 -0.650 0.514; O -0.940 -1.153 0.291; H -3.333 2.579 0.456; H -5.448 1.353 1.038; H -5.447 -1.120 1.274; H -3.328 -2.430 0.935; O 1.005 0.036 1.040; O 0.629 -0.095 -1.301; H 1.771 0.558 0.765; H -0.025 -0.010 -2.009", "its_clusters_with_outer_waters": [{"hydrogen_bonds_given_to_the_outer_waters": 2, "hydrogen_bonds_taken_from_them": 5, "ωB97M-V_charge_on_them_e": -0.23, "B3LYP-D4_bonds_to_the_centre_Å": {"phenolic O of C₆H₄O₂": [1.518, 1.531], "OH": [1.436, 1.451]}, "ωB97M-V_chemical_potential_less_that_with_no_outer_waters_kJ_per_mol": -7.5}], "the_first_cluster's_B3LYP-D4_atoms_Å": "B 0.000 0.000 0.000; O -0.984 1.161 -0.173; C -2.238 0.677 -0.002; C -3.445 1.341 -0.177; C -4.632 0.619 0.062; C -4.592 -0.719 0.464; C -3.363 -1.386 0.642; C -2.199 -0.669 0.404; O -0.916 -1.097 0.512; H -3.467 2.387 -0.491; H -5.596 1.118 -0.070; H -5.525 -1.260 0.644; H -3.321 -2.431 0.958; O 1.015 0.296 0.971; O 0.589 -0.360 -1.277; H 1.891 0.477 0.567; H -0.085 -0.597 -1.957; O 2.341 -3.572 0.754; H 2.175 -2.954 1.514; H 2.890 -4.291 1.101; O 1.780 1.382 -2.963; H 1.451 0.783 -2.243; H 2.655 1.681 -2.673; O -1.071 -0.945 -3.400; H -1.690 -0.187 -3.533; H -0.333 -0.793 -4.038; O -2.595 1.335 -3.692; H -2.653 1.606 -4.621; H -1.905 1.924 -3.292; O 1.671 -1.743 2.630; H 1.409 -0.978 2.049; H 2.397 -1.407 3.176; O -0.311 -3.705 -0.150; H 0.626 -3.785 0.135; H -0.556 -2.785 0.102; O 2.056 -2.996 -3.733; H 1.157 -3.300 -3.460; H 2.444 -2.644 -2.898; O 1.244 -0.602 -4.900; H 1.613 -1.442 -4.532; H 1.575 0.104 -4.303; O 2.852 -1.819 -1.329; H 1.978 -1.347 -1.313; H 2.775 -2.496 -0.619; O -0.528 -3.642 -2.893; H -0.885 -2.744 -3.061; H -0.444 -3.691 -1.908; O -0.651 2.755 -2.385; H -0.767 2.243 -1.549; H 0.222 2.450 -2.710; O 3.610 0.559 -0.117; H 4.265 0.444 0.586; H 3.527 -0.327 -0.542"}], "run_times": ["a search by a learned potential (OrbMol-v2, with a cheap continuum), with single points by B3LYP-D4 in C-PCM water in PySCF, 3 runs (3 to 14 atoms): 18 to 140 s each on 8 vCPUs (AMD EPYC).", "relaxation of the likeliest forms by B3LYP-D4 in C-PCM water, in PySCF, 3 runs (3 to 14 atoms): 17 to 141 s each on 4 vCPUs (AMD EPYC).", "a search by a learned potential (OrbMol-v2, with a cheap continuum), with single points and forces by B3LYP-D4 in C-PCM water in PySCF, 2 runs (9 to 20 atoms): 67 to 636 s each on 8 vCPUs (AMD EPYC).", "vibrations by B3LYP-D4 in C-PCM water, in PySCF, 4 runs (3 to 14 atoms): 5 to 352 s each on 4 vCPUs (AMD EPYC).", "def2-TZVPD single points in PySCF, in four functionals in SMD water, and in ωB97M-V also in C-PCM and a vacuum, 11 runs (3 to 20 atoms): 11 to 676 s each on 4 vCPUs (AMD EPYC).", "a search of outer waters by a learned potential (OrbMol-v2, with a cheap continuum), 7 runs (45 to 53 atoms): 787 to 1,319 s each on 32 vCPUs (AMD EPYC).", "relaxation with outer waters by B3LYP-D4 in C-PCM water, in PySCF, 7 runs (45 to 53 atoms): 331 to 757 s each on 16 vCPUs (AMD EPYC).", "vibrations with outer waters by B3LYP-D4 in C-PCM water, in PySCF, 11 runs (45 to 53 atoms): 1,084 to 1,850 s each on 32 vCPUs (AMD EPYC, Intel Xeon).", "def2-TZVPD single points in PySCF, in three functionals in SMD water, 6 runs (45 to 50 atoms): 496 to 996 s each on 16 vCPUs (AMD EPYC, Intel Xeon).", "relaxation of the likeliest forms by B3LYP-D4 in C-PCM water, in PySCF (20 atoms): 351 s on 8 vCPUs (AMD EPYC).", "vibrations by B3LYP-D4 in C-PCM water, in PySCF, 2 runs (17 to 20 atoms): 211 to 299 s each on 16 vCPUs (AMD EPYC, Intel Xeon).", "def2-TZVPD single points in PySCF, in three functionals in SMD water (53 atoms): 620 s on 32 vCPUs (AMD EPYC)."]}